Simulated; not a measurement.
{"material": "TiN(001) on N-ended Ta₂N(−12−11) (ε-Fe₂N structure)", "family": "metal films on conducting carbides and nitrides", "design": {"metal": "TiN(001)", "substrate": "Ta2N(-12-11):N"}, "interface": "TiN(001) on N-ended Ta₂N(−12−11) (ε-Fe₂N structure)", "metal_structure": "rock salt", "model": "A clean film on a clean face, at 0 K. It is strained to a common cell with at least six of its atoms to a layer, and never to a smaller one or a multiple of that, even where the two lattices match, so it usually meets the face at many different sites. The work of adhesion is the work to part them, or twice the metal's surface energy if that is less. The contact angle follows from it by the Young–Dupré equation.", "method": "r²SCAN+rVV10 with PAW at 450 eV, in the DFT code. The learned potential PET-MAD searched for the face's reconstruction and the film's placing, and DFT relaxed the lowest that it found, with the ceramic's lower half held and the film's outer layers rigid. There is no dipole correction. Each material's crystal and surface energy, and an insulator's band edges, were calculated once beforehand, and aren't among this design's timed runs.", "check_against_measurements": {"summary": "The work of adhesion was compared with published wetting, mostly read at second hand (Samsonov 1980, Xiao 1996, Nicholas 1998, Frage 2002, and others). Nearly all is of liquid drops, whose works were divided by 0.78, the median ratio of the liquids' measured tensions to the calculated surface energies. Only six pairs on these crystals were scored, too few for a verdict. Changes between Ag, Cu, Co and Ni on TiN were 0.89 J/m² off, against 1.68 for predicting none. The one change of substrate was 2.7 J/m² off, against a single doubtful angle for Co on ZrN, so the least change is supported only for a change of metal. On TiN and TiC, Ag, Cu, Co and Sn came out 0.5 to 1.2 J/m² too high. Pairs that reacted in the laboratory or were disputed were left out, though some are allowed here, such as Co on TiC. The angle was not scored, and the height is unchecked. Those six are all on the rock salt structure. Two that were found later, Cu on Mo₂C and Ag on Ti₂SnC, were missed by 0.1 and 0.2 J/m². The second was calculated to wet fully, so its value is just twice silver's surface energy. The other structures are unchecked, as are films of Sb, Bi and compounds.", "properties": {"work of adhesion": {"bar": "missed, with an error in a change of 1.30 J/m² where at most 0.45 was allowed, on 4 independent changes where 8 were needed", "least_change_taken_as_resolved": "1.5 J/m²"}}}, "warnings": ["This face's ending names its highest atoms, or an ionic crystal's highest cation, which needn't make up its whole outer plane.", "The film is perfectly ordered, and none of its elements is let gather at a face. Its contact angle is only formal."], "work_of_adhesion_J_per_m2": 2.35, "work_to_part_J_per_m2": 2.35, "work_to_part_before_sides_relax_J_per_m2": 3.49, "work_to_part_by_PET_MAD_J_per_m2": 1.86, "contact_angle_degrees": 71, "metal_surface_energy_J_per_m2": 1.78, "ceramic_surface_energy_mean_of_both_faces_J_per_m2": 2.78, "first_layer_above_highest_ceramic_atom_angstrom": 1.69, "first_layer_to_nearest_ceramic_atom": {"N–Ta": {"least_angstrom": 2.18, "mean_angstrom": 2.51}, "N–N": {"least_angstrom": 2.32, "mean_angstrom": 2.85}, "Ti–Ta": {"least_angstrom": 2.83, "mean_angstrom": 2.89}, "Ti–N": {"least_angstrom": 1.95, "mean_angstrom": 2.68}}, "in_the_top_angstrom_of_a_cell_of_the_bare_face": "3 N and 2 Ta", "area_angstrom2": 102.1, "film_principal_strains": [0.0201, -0.0655], "angle_as_laid_between_film_shortest_in_plane_bond_and_face_shortest_repeat_degrees": 8.2, "k_mesh": [3, 2, 1], "crystals": ["Ta₂N is indexed in P-31m, with a = 5.279 Å, c = 4.921 Å, as DFT relaxed it. It started from the Materials Project's entry mp-1079438, which PET-MAD relaxed first."], "structure_relaxed_by_PET_MAD": {"cell_angstrom": [[-5.792, 7.075, 0.0], [-8.641, -7.075, 0.0], [0.0, 0.0, 26.987]], "elements": ["Ta", "Ta", "Ta", "Ta", "Ta", "Ta", "N", "N", "N", "N", "Ta", "Ta", "Ta", "Ta", "Ta", "Ta", "N", "N", "Ta", "Ta", "Ta", "Ta", "Ta", "Ta", "N", "N", "N", "N", "Ta", "Ta", "Ta", "Ta", "Ta", "Ta", "N", "N", "Ta", "Ta", "Ta", "Ta", "Ta", "Ta", "N", "N", "N", "N", "Ta", "Ta", "Ta", "Ta", "Ta", "Ta", "N", "N", "Ta", "Ta", "Ta", "Ta", "Ta", "Ta", "N", "N", "N", "N", "Ta", "Ta", "Ta", "Ta", "Ta", "Ta", "N", "N", "Ti", "Ti", "Ti", "Ti", "Ti", "Ti", "Ti", "Ti", "Ti", "Ti", "Ti", "Ti", "N", "N", "N", "N", "N", "N", "N", "N", "N", "N", "N", "N", "Ti", "Ti", "Ti", "Ti", "Ti", "Ti", "Ti", "Ti", "Ti", "Ti", "Ti", "Ti", "N", "N", "N", "N", "N", "N", "N", "N", "N", "N", "N", "N", "Ti", "Ti", "Ti", "Ti", "Ti", "Ti", "Ti", "Ti", "Ti", "Ti", "Ti", "Ti", "N", "N", "N", "N", "N", "N", "N", "N", "N", "N", "N", "N", "Ti", "Ti", "Ti", "Ti", "Ti", "Ti", "Ti", "Ti", "Ti", "Ti", "Ti", "Ti", "N", "N", "N", "N", "N", "N", "N", "N", "N", "N", "N", "N"], "positions_angstrom": [[-5.259, 1.602, 5.676], [-12.475, 1.602, 5.676], [-8.592, -3.21, 5.649], [-7.167, 3.865, 5.649], [-10.634, -0.716, 5.649], [-3.417, -0.716, 5.649], [-8.851, -5.278, 5.5], [-7.426, 1.796, 5.5], [-12.713, -0.562, 5.501], [-5.496, -0.562, 5.501], [-4.311, 4.387, 5.88], [-5.735, -2.687, 5.88], [-2.342, 1.981, 5.88], [-9.558, 1.981, 5.88], [-7.58, -0.298, 5.95], [-6.156, 6.776, 5.95], [-9.099, -1.542, 6.813], [-7.674, 5.533, 6.813], [-10.605, -2.775, 7.81], [-9.181, 4.3, 7.81], [-8.698, -5.167, 7.843], [-7.274, 1.908, 7.843], [-12.574, -0.433, 7.844], [-5.357, -0.433, 7.844], [-4.104, 4.486, 7.971], [-5.528, -2.589, 7.971], [-2.204, 2.166, 7.97], [-9.42, 2.166, 7.97], [-2.381, 0.018, 8.198], [-9.597, 0.018, 8.198], [-6.243, 4.736, 8.197], [-7.668, -2.338, 8.197], [-4.323, 2.368, 8.208], [-11.54, 2.368, 8.208], [-5.792, 1.166, 9.18], [-7.217, -5.908, 9.18], [-7.259, -0.06, 10.096], [-0.069, -0.029, 10.094], [-3.906, 4.701, 10.178], [-5.37, -2.415, 10.177], [-2.004, 2.29, 10.176], [-9.172, 2.321, 10.177], [-2.203, 0.206, 10.419], [-9.383, 0.142, 10.311], [-6.085, 4.924, 10.312], [-7.453, -2.199, 10.414], [-6.346, 2.794, 10.517], [-7.622, -4.388, 10.603], [-4.383, 0.474, 10.606], [-11.525, 0.305, 10.515], [-9.553, -2.04, 10.533], [-8.258, 5.191, 10.535], [-11.05, -3.254, 11.5], [-3.948, -3.112, 11.498], [-4.04, 2.908, 12.622], [-5.172, -4.522, 12.608], [-2.253, 0.554, 12.652], [-9.196, 0.218, 12.395], [-5.979, 5.099, 12.396], [-7.127, -2.308, 12.644], [-6.206, 3.089, 12.748], [-7.32, -4.424, 12.803], [-4.363, 0.776, 12.804], [-11.207, 0.393, 12.744], [-11.22, -1.774, 12.932], [-4.449, -1.396, 12.837], [-9.464, -4.077, 12.832], [-8.329, 3.498, 12.933], [-6.425, 1.038, 12.823], [-13.258, 0.576, 12.822], [-7.604, -0.519, 13.293], [-0.585, -0.268, 13.284], [-19.258, -3.013, 15.085], [-17.01, -1.334, 15.104], [-14.981, 0.565, 15.106], [-21.528, -4.643, 15.007], [-17.366, -5.376, 15.151], [-15.102, -3.658, 15.083], [-13.063, -1.814, 15.146], [-19.577, -7.007, 15.081], [-21.204, -0.65, 15.106], [-18.963, 1.036, 15.005], [-16.913, 2.941, 15.084], [-23.467, -2.262, 15.104], [-19.109, -0.99, 15.049], [-16.969, 0.787, 15.056], [-14.901, 2.685, 15.049], [-21.378, -2.644, 15.06], [-17.161, -3.36, 15.087], [-15.033, -1.603, 15.281], [-12.967, 0.318, 15.088], [-19.461, -5.002, 15.022], [-15.256, -5.701, 15.087], [-13.112, -3.942, 15.017], [-11.047, -2.012, 15.09], [-17.547, -7.347, 15.288], [-21.347, -2.681, 17.256], [-19.155, -0.946, 17.233], [-17.004, 0.828, 17.255], [-14.87, 2.634, 17.232], [-19.426, -5.028, 17.247], [-17.229, -3.305, 17.212], [-15.07, -1.541, 17.299], [-12.941, 0.282, 17.245], [-17.494, -7.394, 17.301], [-15.286, -5.666, 17.247], [-13.133, -3.898, 17.245], [-11.01, -2.087, 17.213], [-19.287, -2.99, 17.211], [-17.115, -1.24, 17.217], [-14.97, 0.549, 17.222], [-21.468, -4.734, 17.174], [-17.356, -5.345, 17.238], [-15.178, -3.612, 17.211], [-13.032, -1.81, 17.236], [-19.545, -7.092, 17.212], [-21.216, -0.636, 17.221], [-19.037, 1.113, 17.173], [-16.898, 2.906, 17.21], [-23.395, -2.385, 17.217], [-19.288, -2.99, 19.375], [-17.128, -1.221, 19.375], [-14.968, 0.547, 19.375], [-21.449, -4.759, 19.375], [-17.358, -5.348, 19.375], [-15.197, -3.58, 19.375], [-13.037, -1.811, 19.375], [-19.518, -7.117, 19.375], [-21.219, -0.632, 19.375], [-19.059, 1.137, 19.375], [-16.898, 2.906, 19.375], [-23.379, -2.4, 19.375], [-19.174, -0.927, 19.375], [-17.013, 0.842, 19.375], [-14.853, 2.611, 19.375], [-21.334, -2.695, 19.375], [-17.243, -3.285, 19.375], [-15.082, -1.516, 19.375], [-12.922, 0.252, 19.375], [-19.403, -5.054, 19.375], [-15.312, -5.643, 19.375], [-13.152, -3.874, 19.375], [-10.992, -2.106, 19.375], [-17.472, -7.412, 19.375], [-21.334, -2.695, 21.487], [-19.174, -0.927, 21.487], [-17.013, 0.842, 21.487], [-14.853, 2.611, 21.487], [-19.403, -5.054, 21.487], [-17.243, -3.285, 21.487], [-15.082, -1.516, 21.487], [-12.922, 0.252, 21.487], [-17.472, -7.412, 21.487], [-15.312, -5.643, 21.487], [-13.152, -3.874, 21.487], [-10.992, -2.106, 21.487], [-19.288, -2.99, 21.487], [-17.128, -1.221, 21.487], [-14.968, 0.547, 21.487], [-21.449, -4.759, 21.487], [-17.358, -5.348, 21.487], [-15.197, -3.58, 21.487], [-13.037, -1.811, 21.487], [-19.518, -7.117, 21.487], [-21.219, -0.632, 21.487], [-19.059, 1.137, 21.487], [-16.898, 2.906, 21.487], [-23.379, -2.4, 21.487]]}, "structure_relaxed_by_DFT": {"cell_angstrom": [[-5.792, 7.075, 0.0], [-8.641, -7.075, 0.0], [0.0, 0.0, 26.987]], "elements": ["Ta", "Ta", "Ta", "Ta", "Ta", "Ta", "N", "N", "N", "N", "Ta", "Ta", "Ta", "Ta", "Ta", "Ta", "N", "N", "Ta", "Ta", "Ta", "Ta", "Ta", "Ta", "N", "N", "N", "N", "Ta", "Ta", "Ta", "Ta", "Ta", "Ta", "N", "N", "Ta", "Ta", "Ta", "Ta", "Ta", "Ta", "N", "N", "N", "N", "Ta", "Ta", "Ta", "Ta", "Ta", "Ta", "N", "N", "Ta", "Ta", "Ta", "Ta", "Ta", "Ta", "N", "N", "N", "N", "Ta", "Ta", "Ta", "Ta", "Ta", "Ta", "N", "N", "Ti", "Ti", "Ti", "Ti", "Ti", "Ti", "Ti", "Ti", "Ti", "Ti", "Ti", "Ti", "N", "N", "N", "N", "N", "N", "N", "N", "N", "N", "N", "N", "Ti", "Ti", "Ti", "Ti", "Ti", "Ti", "Ti", "Ti", "Ti", "Ti", "Ti", "Ti", "N", "N", "N", "N", "N", "N", "N", "N", "N", "N", "N", "N", "Ti", "Ti", "Ti", "Ti", "Ti", "Ti", "Ti", "Ti", "Ti", "Ti", "Ti", "Ti", "N", "N", "N", "N", "N", "N", "N", "N", "N", "N", "N", "N", "Ti", "Ti", "Ti", "Ti", "Ti", "Ti", "Ti", "Ti", "Ti", "Ti", "Ti", "Ti", "N", "N", "N", "N", "N", "N", "N", "N", "N", "N", "N", "N"], "positions_angstrom": [[-5.259, 1.602, 5.676], [-12.475, 1.602, 5.676], [-8.592, -3.21, 5.649], [-7.167, 3.865, 5.649], [-10.634, -0.716, 5.649], [-3.417, -0.716, 5.649], [-8.851, -5.278, 5.5], [-7.426, 1.796, 5.5], [-12.713, -0.562, 5.501], [-5.496, -0.562, 5.501], [-4.311, 4.387, 5.88], [-5.735, -2.687, 5.88], [-2.342, 1.981, 5.88], [-9.558, 1.981, 5.88], [-7.58, -0.298, 5.95], [-6.156, 6.776, 5.95], [-9.099, -1.542, 6.813], [-7.674, 5.533, 6.813], [-10.605, -2.775, 7.81], [-9.181, 4.3, 7.81], [-8.698, -5.167, 7.843], [-7.274, 1.908, 7.843], [-12.574, -0.433, 7.844], [-5.357, -0.433, 7.844], [-4.104, 4.486, 7.971], [-5.528, -2.589, 7.971], [-2.204, 2.166, 7.97], [-9.42, 2.166, 7.97], [-2.381, 0.018, 8.198], [-9.597, 0.018, 8.198], [-6.243, 4.736, 8.197], [-7.668, -2.338, 8.197], [-4.323, 2.368, 8.208], [-11.54, 2.368, 8.208], [-5.792, 1.166, 9.18], [-7.217, -5.908, 9.18], [-7.254, -0.06, 10.126], [-0.066, -0.025, 10.126], [-3.889, 4.696, 10.157], [-5.33, -2.427, 10.146], [-2.007, 2.327, 10.146], [-9.173, 2.335, 10.157], [-2.198, 0.206, 10.341], [-9.381, 0.146, 10.318], [-6.076, 4.925, 10.32], [-7.448, -2.198, 10.335], [-6.318, 2.802, 10.502], [-7.597, -4.372, 10.558], [-4.362, 0.489, 10.558], [-11.509, 0.327, 10.501], [-9.564, -2.035, 10.509], [-8.25, 5.174, 10.509], [-11.048, -3.234, 11.517], [-3.926, -3.118, 11.517], [-4.016, 2.843, 12.555], [-5.222, -4.498, 12.554], [-2.14, 0.457, 12.481], [-9.187, 0.224, 12.389], [-5.958, 5.097, 12.391], [-7.191, -2.186, 12.481], [-6.16, 3.05, 12.718], [-7.324, -4.328, 12.767], [-4.267, 0.747, 12.767], [-11.233, 0.434, 12.717], [-11.223, -1.759, 12.934], [-4.466, -1.383, 12.814], [-9.452, -4.105, 12.814], [-8.307, 3.493, 12.934], [-6.416, 0.978, 12.765], [-13.314, 0.593, 12.763], [-7.654, -0.538, 13.415], [-0.607, -0.32, 13.408], [-19.269, -3.002, 15.1], [-16.976, -1.3, 15.045], [-14.972, 0.608, 15.124], [-21.519, -4.663, 15.024], [-17.343, -5.362, 15.162], [-15.077, -3.651, 15.093], [-13.047, -1.795, 15.162], [-19.563, -6.987, 15.095], [-21.158, -0.65, 15.126], [-18.977, 1.048, 15.024], [-16.905, 2.925, 15.1], [-23.425, -2.234, 15.041], [-19.074, -0.995, 15.06], [-16.978, 0.808, 15.135], [-14.899, 2.721, 15.058], [-21.358, -2.656, 15.139], [-17.152, -3.348, 15.096], [-15.006, -1.619, 15.335], [-12.956, 0.309, 15.113], [-19.442, -4.984, 15.007], [-15.263, -5.689, 15.112], [-13.089, -3.928, 15.007], [-11.035, -2.006, 15.096], [-17.559, -7.317, 15.339], [-21.333, -2.669, 17.249], [-19.121, -0.948, 17.215], [-16.986, 0.836, 17.248], [-14.863, 2.665, 17.214], [-19.409, -5.01, 17.223], [-17.208, -3.294, 17.19], [-15.057, -1.54, 17.301], [-12.936, 0.299, 17.243], [-17.49, -7.383, 17.302], [-15.268, -5.667, 17.243], [-13.109, -3.89, 17.222], [-10.993, -2.071, 17.189], [-19.268, -2.98, 17.232], [-17.1, -1.23, 17.209], [-14.955, 0.565, 17.243], [-21.453, -4.724, 17.202], [-17.343, -5.331, 17.252], [-15.161, -3.611, 17.234], [-13.017, -1.801, 17.252], [-19.541, -7.077, 17.235], [-21.198, -0.624, 17.244], [-19.025, 1.124, 17.202], [-16.884, 2.922, 17.231], [-23.381, -2.372, 17.209], [-19.275, -2.98, 19.382], [-17.115, -1.211, 19.382], [-14.954, 0.558, 19.382], [-21.435, -4.748, 19.382], [-17.344, -5.338, 19.382], [-15.184, -3.569, 19.382], [-13.024, -1.801, 19.382], [-19.504, -7.107, 19.382], [-21.206, -0.622, 19.382], [-19.045, 1.147, 19.382], [-16.885, 2.916, 19.382], [-23.366, -2.39, 19.382], [-19.16, -0.916, 19.383], [-17.0, 0.852, 19.383], [-14.84, 2.621, 19.383], [-21.32, -2.685, 19.383], [-17.229, -3.275, 19.383], [-15.069, -1.506, 19.383], [-12.909, 0.263, 19.383], [-19.39, -5.043, 19.383], [-15.299, -5.633, 19.383], [-13.138, -3.864, 19.383], [-10.978, -2.096, 19.383], [-17.459, -7.402, 19.383], [-21.32, -2.685, 21.495], [-19.16, -0.916, 21.495], [-17.0, 0.852, 21.495], [-14.84, 2.621, 21.495], [-19.39, -5.043, 21.495], [-17.229, -3.275, 21.495], [-15.069, -1.506, 21.495], [-12.909, 0.263, 21.495], [-17.459, -7.402, 21.495], [-15.299, -5.633, 21.495], [-13.138, -3.864, 21.495], [-10.978, -2.096, 21.495], [-19.275, -2.98, 21.495], [-17.115, -1.211, 21.495], [-14.954, 0.558, 21.495], [-21.435, -4.748, 21.495], [-17.344, -5.338, 21.495], [-15.184, -3.569, 21.495], [-13.024, -1.801, 21.495], [-19.504, -7.107, 21.495], [-21.206, -0.622, 21.495], [-19.045, 1.147, 21.495], [-16.885, 2.916, 21.495], [-23.366, -2.39, 21.495]]}, "run_times": ["search of a film's placings with PET-MAD (168 atoms): 152 s on 16 vCPUs (AMD EPYC).", "r²SCAN+rVV10 relaxation of a slab, 5 runs (72 to 168 atoms): 78 to 902 s each on 16 vCPUs (AMD EPYC, Intel Xeon)."]}